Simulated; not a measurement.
{"material": "amorphous SiO₂", "defect": "Mg in place of Si", "method": "These results are calculated by density functional theory, in the hybrid HSE06 unless a key names another functional. The film is modelled by 6 periodic cells, with no surface, which were chosen from 12 for a low energy, a wide gap and few dangling bonds. First the learned potential PET-MAD-S 1.6 quenched them from the melt at about 80 K/ps, with springs to keep hot anions from pairing. r²SCAN then aged each by keeping whichever of over 100 local disturbances lowered it, and r²SCAN+rVV10 relaxed it to zero stress. Plain r²SCAN then relaxed its atoms once more. Each site is a random Si atom of a cell. The film only relaxes about the defect, and isn't melted or annealed with it, so an impurity that was there during growth may be bonded otherwise. Our plane-wave PAW DFT code relaxed each charge at fixed volume and spin, first in r²SCAN (500 eV) from distorted starts and from the neighbouring charges' structures, and then in HSE06 (450 eV) from the best of those, at the k-point (¼, ¼, ¼), with Γ too for the band edges. Spin–orbit coupling and zero-point motion are left out. Charged cells have Kumagai and Oba's correction, and vertical levels that of Gake et al., both in our own code, with the film's dielectric constants from perturbation theory in r²SCAN, at Γ in one to three of its cells.", "known_error": "In our tests, mostly on vacancies, H and main-group guests in oxides and nitrides, a site's thermodynamic level in HSE06 moved by 0.05 eV in VASP at the same structures (root mean square), by 0.2 in a cell four times as large, and by 0.2 with 60% more starts, which moved a mean of six sites by 0.1. Most hardly moved, and a few by 1 eV or more. Those starts moved HSE06's vertical levels by 0.4 eV, and formation energies in both HSE06 and r²SCAN by 0.2, apart from two sites in Si₃N₄. Where we compared them, HSE06's gaps of such cells lay from about 1.5 eV under measured ones (SiO₂ and AlN) to about 1 over (Nb₂O₅), so whether a level near an edge is in a real film's gap isn't settled.", "check_against_measurements": "In HSE06, eleven vertical levels in amorphous oxides were 0.9 eV from measured absorption, photoemission and detrapping energies (root mean square), which misses our bar of 0.6, though an absorption also has the attraction that these leave out. The error in a change was 1.2 eV, against 2.1 for predicting none. HSE06's thermodynamic levels in two silicate glasses failed against redox potentials in melts: under 80% of pairs were in order, and changes were worse than predicting none. A melt compensates each charge and these cells don't, and the errors follow the defect's charge, by about 1 eV for each unit.", "warnings": ["Some of these results are doubtful; see the notes after them."], "definitions": "A level is the Fermi level at which two relaxed charges are equal in energy, whatever barrier lies between them. A vertical level keeps the atoms of its first charge, and has no attraction between electron and hole. Each method's edges are its own highest filled and lowest empty levels of the same cell with nothing added. They can be tail states, and they and the film's own traps can lie on the miscoordinated atoms that a fast quench leaves. U is the level at which a charge gains an electron less that at which it loses one. It is given only at sites where every carrier is on or beside the defect, and the spin on the Mg changes in both steps with no bond between anions made or broken, so its mean needn't be the difference of the mean levels. A carrier counts as spread if under about half of it lies in a sphere of 15 atoms' volume. So small a cell can't hold a shallow, hydrogen-like state. A state with no unpaired electron is spin-restricted. Each method has its own state of each charge, which is the lowest that it found, except that one with a spread carrier has to be 0.7 eV lower to count, and one with a carrier trapped elsewhere 0.5 eV. Charges that weren't tried can be lower, as the film itself can trap further carriers. A bond is any contact within 0.45 Å of the covalent radii's sum that no third atom bridges at over 80°. Formation energies have the Fermi level at the method's own valence edge, and exchange atoms with hcp Mg and Si. They leave out what the glass itself gained, where undoing the defect shows a gain. If the Mg held all the change, its formal valence would be the charge plus 4.", "charges_tried": ["0", "−1", "−2"], "sites": 6, "levels": [{"charges": "0/−1", "above_valence_edge_in_hse06_ev": {"mean": 3.01, "standard_deviation": 0.33, "sites": 6}, "below_conduction_edge_in_hse06_ev": {"mean": 4.48, "standard_deviation": 0.32, "sites": 6}, "above_valence_edge_by_site_in_hse06_ev": [2.84, 3.45, 3.35, 2.99, 2.57, 2.88], "above_valence_edge_in_r2scan_ev": {"mean": 1.88, "standard_deviation": 0.35, "sites": 6}, "notes_on_hse06": ["At all 6 sites the spin changes on the atoms beside the Mg, and hardly on the Mg itself."]}, {"charges": "−1/−2", "above_valence_edge_in_hse06_ev": {"mean": 3.8, "standard_deviation": 0.36, "sites": 6}, "below_conduction_edge_in_hse06_ev": {"mean": 3.69, "standard_deviation": 0.34, "sites": 6}, "above_valence_edge_by_site_in_hse06_ev": [3.79, 4.29, 4.09, 3.82, 3.4, 3.43], "above_valence_edge_in_r2scan_ev": {"mean": 3.04, "standard_deviation": 0.35, "sites": 6}, "notes_on_hse06": ["At all 6 sites the spin changes on the atoms beside the Mg, and hardly on the Mg itself."]}], "vertical_levels": [{"from_charge": "0", "to_charge": "−1", "above_valence_edge_in_hse06_ev": {"mean": 7.59, "standard_deviation": 0.18, "sites": 5}, "below_conduction_edge_in_hse06_ev": {"mean": -0.1, "standard_deviation": 0.17, "sites": 5}, "above_valence_edge_by_site_in_hse06_ev": [7.61, null, 7.65, 7.72, 7.28, 7.7], "notes_on_hse06": ["At 4 of the 6 sites it lies within the conduction band.", "At 1 of the 6 sites there is no value, as a carrier lay away from the defect, the orbital nearest the gap wasn't the defect's, the changed state wasn't found on it, or a calculation failed. The mean leaves such sites out."]}, {"from_charge": "−1", "to_charge": "0", "above_valence_edge_in_hse06_ev": {"mean": 1.08, "standard_deviation": 0.11, "sites": 5}, "below_conduction_edge_in_hse06_ev": {"mean": 6.41, "standard_deviation": 0.09, "sites": 5}, "above_valence_edge_by_site_in_hse06_ev": [1.24, null, 1.04, 0.94, 1.11, 1.08], "notes_on_hse06": ["At 1 of the 6 sites there is no value, as a carrier lay away from the defect, the orbital nearest the gap wasn't the defect's, the changed state wasn't found on it, or a calculation failed. The mean leaves such sites out."]}, {"from_charge": "−1", "to_charge": "−2", "above_valence_edge_in_hse06_ev": {"mean": 5.84, "standard_deviation": 0.48, "sites": 6}, "below_conduction_edge_in_hse06_ev": {"mean": 1.65, "standard_deviation": 0.48, "sites": 6}, "above_valence_edge_by_site_in_hse06_ev": [5.48, 6.24, 6.57, 5.88, 5.36, 5.53]}, {"from_charge": "−2", "to_charge": "−1", "above_valence_edge_in_hse06_ev": {"mean": 2.43, "standard_deviation": 0.18, "sites": 6}, "below_conduction_edge_in_hse06_ev": {"mean": 5.06, "standard_deviation": 0.18, "sites": 6}, "above_valence_edge_by_site_in_hse06_ev": [2.66, 2.12, 2.48, 2.54, 2.4, 2.41]}], "states_in_hse06": [{"charge": "0", "sites_by_where_its_carriers_lie": {"on or beside the defect": 6}, "sites_where_it_is_the_lowest_of_the_charges_tried_somewhere_in_the_gap": 6, "sites_by_unpaired_electrons": {"0": 6}, "sites_with_a_new_bond_between_anions": {"O–O": 6}, "bonds_of_the_added_Mg": {"O": {"mean_number": 4.2, "mean_length_angstrom": 2.01}}, "formation_energy_in_r2scan_ev": {"mean": 5.94, "standard_deviation": 0.81, "sites": 6}}, {"charge": "−1", "sites_by_where_its_carriers_lie": {"on or beside the defect": 6}, "sites_where_it_is_the_lowest_of_the_charges_tried_somewhere_in_the_gap": 6, "sites_by_unpaired_electrons": {"1": 6}, "sites_by_element_with_most_spin": {"O": 6}, "spin_on_the_added_Mg_where_the_state_has_unpaired_electrons": {"mean": 0.0, "standard_deviation": 0.0, "sites": 6}, "bonds_of_the_added_Mg": {"O": {"mean_number": 4.0, "mean_length_angstrom": 1.94}}, "formation_energy_in_r2scan_ev": {"mean": 7.82, "standard_deviation": 0.56, "sites": 6}}, {"charge": "−2", "sites_where_it_is_the_lowest_of_the_charges_tried_somewhere_in_the_gap": 6, "sites_by_unpaired_electrons": {"0": 6}, "bonds_of_the_added_Mg": {"O": {"mean_number": 4.0, "mean_length_angstrom": 1.91}}, "formation_energy_in_r2scan_ev": {"mean": 10.86, "standard_deviation": 0.42, "sites": 6}}], "film": {"cells": 6, "atoms_in_a_cell": {"O": 72, "Si": 36}, "atoms_of_all_its_cells_by_number_of_bonds_in_r2scan": {"O": {"2": 432}, "Si": {"4": 216}}, "density_in_r2scan_rvv10_g_per_cm3": 2.26, "static_dielectric_constant_in_r2scan": 3.8, "electronic_dielectric_constant_in_r2scan": 2.14, "gap_in_hse06_ev": 7.49, "gap_in_r2scan_ev": 6.37, "cells_found_to_trap_one_hole_stably_with_nothing_added_in_hse06": "2 of 6", "cells_found_to_trap_one_electron_stably_with_nothing_added_in_hse06": "1 of 6"}, "notes_on_the_results": {"warnings": ["HSE06 often shares a hole between two O in silica, as at five of our six sites of Al there, where spin resonance finds it on one."]}, "run_times": ["a batch of r²SCAN relaxations in our DFT code, 81 runs (108 atoms): 15 to 978 s each on 16 vCPUs (AMD EPYC, Intel Xeon).", "a batch of r²SCAN single points in our DFT code, 6 runs (108 atoms): 9 to 12 s each on 16 vCPUs (AMD EPYC).", "a batch of HSE06 relaxations in our DFT code, 43 runs (108 atoms): 73 to 1,531 s each on 16 vCPUs (AMD EPYC).", "a batch of HSE06 single points in our DFT code, 12 runs (108 atoms): 28 to 861 s each on 16 vCPUs (AMD EPYC)."]}